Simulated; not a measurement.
{"formula": "SrCa3F8", "space_group": "Pm-3m", "property": "surface energy and band edges", "of": {"face": "(1 1 0)", "terminations": ["Ca2F4, with SrCaF4 at 1.95 Å beneath it as cut", "SrCaF4, with Ca2F4 at 1.96 Å beneath it as cut"]}, "method": {"name": "r²SCAN on a slab, with HSE06 for the band edges that are marked so", "program": "dft", "known_error": "In our tests on ten faces, ionisation energies were on average 0.4 eV off in HSE06 and 0.8 in r²SCAN, and up to 1.1 and 1.7 too low (MgO), and seven faces' affinities 0.3 and 0.4 eV off on average, and up to 0.9 and 1.2; the surface energy is untested."}, "notes": ["The band edges are the crystal's own, and leave out the face's states in the gap, which either side may hold.", "The cut breaks 13.9 Ca–F (2.38 Å) and 4.6 Sr–F (2.45 Å) bonds per nm², for the two new faces together.", "The slab's two sides differ, so its energy and stress are their means, and any pair of numbers is in the order of the terminations.", "The slab is bare and stoichiometric. A learned potential (PET-OMat) chose its cut and starting positions, from which r²SCAN relaxed it, with its middle held. A reconstruction may have been missed.", "The remaining notes are on the crystal's structure and ground state.", "The gap of a halide in r²SCAN is typically 25 to 35% too narrow, by our tests."], "caution": "Some of these results are doubtful; see the notes after them.", "values": {"mean_surface_energy_J_per_m2": 0.7, "ionisation_energy_eV": [7.88, 7.35], "electron_affinity_eV": [0.1, -0.44], "ionisation_energy_hse06_eV": [8.94, 8.41], "electron_affinity_hse06_eV": [-0.29, -0.82], "filled_surface_states_above_valence_top_eV": 0.77, "mean_tensile_surface_stress_averaged_over_directions_N_per_m": 0.7, "outer_atoms_move_out_from_slab_middle_A": [{"F": 0.01, "Ca": -0.19}, {"Sr": -0.04, "Ca": -0.22, "F": -0.02}]}, "structure": {"cell": {"a": 5.531}, "sites": [["Sr", "1a", 0, 0, 0], ["Ca", "3c", 0, 0.5, 0.5], ["F", "8g", 0.2561, 0.2561, 0.2561]], "relaxed_in": "r²SCAN", "starting_structure": "a calculated one from the Alexandria database", "slab": {"atoms": 60, "thickness_A": 19.6, "surface_cell": {"a": 5.53, "b": 7.82, "gamma": 90.0}}}, "ground_state": {"method": "r²SCAN", "program": "dft", "energy_above_hull_meV_per_atom": 13, "magnetic_order": "none"}, "notes_on_the_results": {"notes": ["The slab's lowest empty level lies 0.9 eV below the crystal's conduction band. It isn't counted as a state of the face, since it is bound by under 0.7 eV, if at all, and so probably spreads into the vacuum.", "The gap is wider than any in our tests, so the band edges may be off by more than in those."]}, "run_times": {"this_property": ["The learned potential PET-OMat, first guess at the structure, which DFT may not use (12 atoms): 9 s on 4 vCPUs (Intel Xeon).", "The learned potential PET-OMat, screening and relaxations of candidate slabs, 3 runs (at most 128 atoms): from 35 s (1 face) to 4.6 min (8 faces) on 16 vCPUs, summing to 6.3 min.", "r²SCAN relaxation in a fixed cell, 6 runs (9 k-points, cell with vacuum): from 13 s (36 atoms, 4 steps) to 77 s (108 atoms, 5 steps) on 16 vCPUs (AMD EPYC), summing to 3.5 min.", "r²SCAN single point, 8 runs: from 9 s (12 atoms, 72 k-points) to 38 s (72 atoms, 2 k-points, cell with vacuum) on 4 vCPUs (AMD EPYC), summing to 3.2 min.", "r²SCAN single point, 6 runs (cell with vacuum): from 16 s (72 atoms, 9 k-points) to 1.7 min (108 atoms, 9 k-points) on 16 vCPUs (AMD EPYC), summing to 4.3 min.", "r²SCAN single point with band energies, 3 runs (cell with vacuum): from 32 s (72 atoms, 9 k-points, bands at 7 k-points) to 3.0 min (108 atoms, 9 k-points, bands at 15 k-points) on 16 vCPUs (AMD EPYC), summing to 4.5 min.", "r²SCAN single point with band energies, 2 runs (12 atoms, bands at 1 k-point): 6 s (32 k-points) and 7 s (54 k-points) on 4 vCPUs (AMD EPYC).", "HSE06 single point (12 atoms, 32 k-points): 8 s on 16 vCPUs (AMD EPYC).", "HSE06 single point, 3 runs (cell with vacuum): from 31 s (48 atoms, 4 k-points) to 55 s (72 atoms, 2 k-points) on 16 vCPUs (AMD EPYC), summing to 2.1 min.", "Together these used 5.8 vCPU-hours.", "These runs were for 3 cuts of its faces together."]}}